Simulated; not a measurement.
{"formula": "Y4RhIn", "space_group": "F-43m", "property": "plasma frequency and Fermi velocity", "method": {"name": "r²SCAN", "program": "The DFT code and BoltzTraP2 26.3.1", "known_error": "In our tests on 28 metals, its plasma frequencies missed the measured ones by 13% in the median and were mostly too high, most of all in the magnets Fe and FeSn, at 1.7 and 2.6 times the measured."}, "notes": ["BoltzTraP2 interpolated the bands from 45 irreducible k-points. The sums over the Fermi surface are at 300 K, without spin–orbit coupling. The plasma frequency is Drude's, unscreened. All electrons are taken to have one mean free path λ, which isn't calculated. Correlations that make electrons heavier are left out."], "values": {"plasma_frequency_eV": 1.13, "rms_fermi_velocity_1e5_m_per_s": 1.69, "resistivity_times_mean_free_path_1e-16_ohm_m2": 71.1}, "structure": {"cell": {"a": 13.68}, "sites": [["Y", "16e", 0.0992, 0.0992, 0.0992], ["Y", "24f", 0.3113, 0, 0], ["Y", "24g", 0.56, 0.25, 0.25], ["Rh", "16e", 0.8919, 0.8919, 0.8919], ["In", "16e", 0.3329, 0.3329, 0.3329]], "relaxed_in": "r²SCAN", "starting_structure": "a calculated one from the Alexandria database"}, "ground_state": {"method": "r²SCAN", "program": "dft", "energy_above_hull_meV_per_atom": 0, "magnetic_order": "none"}, "notes_on_the_results": {"notes": ["On their own k-mesh, these sums have 0.45 states per eV and atom at the Fermi level."]}, "run_times": {"this_property": ["r²SCAN single point with band energies, 5 runs (24 atoms, 4×4×4 k-mesh): from 7 s (bands at 10 k-points) to 4.2 min (bands at 320 k-points) on 16 vCPUs, summing to 6.4 min.", "BoltzTraP2, band interpolation and Boltzmann transport, 3 runs (24 atoms, 14 bands): from 3 s (10 irreducible k-points) to 3 s (45 irreducible k-points) on 4 vCPUs (Intel Xeon), summing to 9 s.", "Together these used 1.7 vCPU-hours."]}}